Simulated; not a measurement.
{"material": "amorphous SiO₂/largely crystalline HfO₂ with an oxide layer of 50% Lu and 50% Pm", "family": "dipole layers between amorphous silica and largely crystalline hafnia", "design": {"dopant": "Lu", "codopant": "Pm", "share": 50}, "added_cations_1e14_per_cm2": {"Lu": 3.63, "Pm": 3.63}, "method": "Learned potentials made this structure. NEP89 quenched the two films, and PET-MAD relaxed them, and then, with every mass set to 25 u, melted the middle of the stack at 5000 K, held it at 3200 K for 4.5 ps, cooled it to 1400 K in 9 ps and then to 100 K, and relaxed it. r²SCAN in our DFT code at 500 eV (PAW, Γ point, dipole correction) then relaxed it for up to 12 steps, towards 0.12 eV/Å. Atoms tagged 0 stayed where the potentials put them, and those tagged 2 moved as one body. The undoped stacks' and crystalline oxides' values were calculated beforehand in our DFT code, with the same PAW files. A threshold shift is the vacuum step of a blank, which is the same stack with a layer of HfO₂, less this stack's. The learned potential is poor for open 4f shells, so it melted La in place of Pm, and only the DFT relaxation tells the two apart. There Pm is trivalent, with its 4f electrons held in the core, so their levels are left out of the gap.", "check_against_measurements": "This method missed its check: for six elements, differences between mean shifts were 0.32 V off, where 0.25 was allowed and predicting no change gives 0.44. That supports a large change's direction, and not its size. The other quantities are unchecked. No measured shift was compared for Lu. No measured shift was compared for Pm.", "limits": "There is no silicon channel, gate metal or fixed charge, and the layer was put at the interface by hand. The potentials have no explicit long-range electrostatics. PET-MAD's energies favour large dipoles more than r²SCAN's do, so it probably exaggerates differences between layers. The slab's free faces can set its gap. The melt's height is fixed by an assumed volume for each oxide, which the added thickness mostly repeats.", "note": "This is one small glass. Its step scatters from glass to glass by 0.6 to 1.2 V, depending on the layer, so only the mean of many is a prediction. A state's shares are as our DFT code divides it among the atoms, and another division would give other shares.", "caution": "Some of these results are doubtful; see the notes after them.", "zero_of_the_shifts": "The blank only adds HfO₂ to HfO₂, which should shift nothing, yet its vacuum step lies 0.26 ± 0.05 V from that of the stack with no layer, for an unknown cause. So the zero of these shifts is unsure by about that much, and those from the blank were mostly more negative than the measured ones.", "threshold_shift_of_all_cells_V": {"mean": -0.48, "standard_error": 0.073, "cells": 127, "mean_from_the_stack_with_no_layer": -0.215}, "r2SCAN": {"vacuum_step_hafnia_less_silica_eV": -1.326, "slab_gap_eV": 4.105, "highest_filled_state_shares": {"O": 0.94, "Si": 0.02, "Hf": 0.01, "Pm": 0.01, "Lu": 0.03}, "lowest_empty_state_shares": {"O": 0.4, "Si": 0.0, "Hf": 0.59, "Pm": 0.0, "Lu": 0.0}, "threshold_shift_V": -0.677, "largest_force_left_eV_per_angstrom": 0.101, "dopants": {"Lu": {"effective_coordination_number": 5.15, "oxygen_bond_angstrom": 2.198, "share_of_its_oxygens_on_Si": 0.56, "share_of_its_oxygens_on_Hf": 0.33}, "Pm": {"effective_coordination_number": 5.26, "oxygen_bond_angstrom": 2.384, "share_of_its_oxygens_on_Si": 0.7, "share_of_its_oxygens_on_Hf": 0.3}}, "Si_O_Si_bridges": 39, "oxygens_on_one_Si": 18, "O_O_bonds": 0}, "structure_from_the_learned_potentials": {"cell_angstrom": [10.5, 10.5, 30.0], "elements": "O O Si O Si Si Si O O O O Si O O O O O O O Si O Si O Si O Si Si O O Si O Si O O O O O Si O O Si O Si Si O O Si O O O O Si Si O O O Si O Si O O O O O O O O Si O Si Si O Hf O O Hf O Hf O O Hf O Hf O O O O O Hf Hf O O Hf O O O O Hf O O Hf O O O O O O O Hf Hf O O O O Hf O Hf O Hf Hf O O Hf Hf Hf O O Hf O O Hf O Hf O O O O Hf O Hf O O O O O Pm O O O O O O Lu O Pm O Pm Lu Lu O Lu O O Pm", "tags": "01110001101101101001010101101101101111000100010111111011000110001001110122111111122221211221121121211211112212212122222112221121222221112211212111111111111111111111", "positions_angstrom": [[1.367, 3.552, 9.337], [0.767, 5.126, 11.659], [6.951, 4.747, 9.906], [4.784, 4.657, 13.313], [2.68, 0.043, 7.542], [1.785, 3.06, 7.841], [7.221, 2.867, 6.226], [4.066, 9.421, 13.207], [8.899, 9.425, 11.328], [1.906, 1.447, 7.774], [6.276, 9.062, 11.597], [4.876, 8.519, 12.211], [5.672, 4.278, 8.929], [9.2, 7.478, 16.171], [6.991, 5.652, 14.118], [3.459, 10.0, 8.888], [4.119, 2.124, 12.896], [0.466, 3.497, 6.916], [2.461, 7.602, 8.868], [3.551, 8.304, 17.476], [6.526, 1.433, 5.825], [9.419, 7.824, 14.572], [8.234, 2.994, 7.578], [7.415, 9.94, 10.886], [9.153, 5.465, 6.848], [5.951, 5.7, 12.857], [8.032, 2.325, 11.617], [6.089, 9.77, 7.059], [7.151, 0.946, 11.441], [4.306, 1.332, 14.329], [8.081, 5.749, 9.167], [10.498, 9.188, 11.157], [1.361, 2.473, 11.747], [5.876, 3.805, 6.439], [10.167, 6.396, 18.925], [0.416, 7.744, 11.725], [6.432, 5.476, 11.3], [1.604, 3.864, 10.948], [10.291, 7.312, 8.161], [7.688, 7.738, 7.636], [4.943, 3.433, 7.75], [0.8, 10.339, 11.994], [8.811, 6.591, 7.969], [9.366, 3.856, 6.696], [3.839, 0.305, 6.394], [3.83, 8.232, 10.987], [5.399, 0.698, 6.791], [3.16, 4.128, 11.355], [1.655, 4.746, 17.053], [7.896, 2.815, 13.153], [0.121, 8.946, 14.668], [0.725, 6.452, 12.669], [5.427, 3.0, 16.526], [5.242, 8.067, 8.849], [7.683, 3.412, 10.478], [1.995, 6.824, 13.596], [3.756, 8.474, 9.42], [8.5, 3.417, 5.306], [6.584, 8.789, 8.226], [10.044, 1.269, 19.034], [9.894, 6.442, 13.722], [1.533, 9.385, 7.246], [3.312, 3.668, 7.539], [7.314, 9.8, 9.275], [5.715, 0.615, 14.536], [0.505, 9.265, 9.638], [5.182, 1.82, 7.981], [0.309, 1.394, 12.318], [9.525, 1.739, 11.38], [3.564, 3.653, 12.882], [1.046, 8.33, 8.424], [0.038, 1.427, 13.884], [8.432, 9.573, 23.159], [4.934, 0.508, 24.686], [5.124, 4.572, 16.937], [1.23, 5.04, 19.026], [1.422, 9.266, 20.988], [4.993, 5.176, 19.071], [8.14, 5.104, 17.006], [4.879, 9.246, 20.912], [1.413, 0.104, 19.237], [10.179, 5.441, 22.878], [1.427, 4.322, 23.163], [3.182, 0.185, 22.875], [3.18, 5.432, 22.868], [4.028, 6.758, 17.81], [10.182, 0.19, 22.867], [4.998, 4.044, 20.986], [10.173, 2.657, 20.627], [6.682, 6.908, 24.26], [1.43, 0.507, 24.688], [4.794, 6.721, 20.46], [5.233, 0.359, 18.841], [1.427, 2.949, 24.637], [8.39, 6.798, 20.661], [8.471, 4.095, 20.985], [4.926, 2.95, 24.641], [8.396, 5.34, 19.17], [3.179, 2.906, 22.681], [4.758, 9.364, 17.478], [6.761, 2.7, 20.621], [8.429, 5.76, 24.694], [8.036, 8.574, 14.215], [9.976, 3.825, 18.888], [1.64, 6.679, 20.375], [3.238, 0.916, 19.193], [10.18, 8.163, 22.68], [6.68, 8.162, 22.677], [6.595, 7.92, 20.49], [10.181, 6.911, 24.266], [4.931, 5.759, 24.682], [6.735, 4.008, 19.064], [10.182, 2.914, 22.68], [9.762, 2.992, 15.878], [3.182, 6.905, 24.256], [3.181, 8.158, 22.672], [10.182, 1.657, 24.261], [6.682, 0.189, 22.87], [6.682, 1.655, 24.265], [3.293, 2.576, 20.544], [6.707, 6.587, 18.778], [8.432, 0.507, 24.687], [1.431, 9.572, 23.159], [3.181, 1.655, 24.265], [10.244, 7.765, 20.511], [1.251, 4.073, 20.923], [8.43, 8.202, 24.633], [3.182, 7.983, 20.611], [4.93, 8.2, 24.63], [8.433, 2.949, 24.635], [4.93, 4.317, 23.162], [6.682, 5.436, 22.871], [8.431, 4.324, 23.165], [3.201, 4.112, 19.175], [4.321, 2.674, 15.367], [7.136, 1.396, 18.94], [1.433, 8.201, 24.632], [4.932, 9.571, 23.159], [5.105, 1.528, 20.623], [8.493, 0.016, 19.599], [1.433, 5.76, 24.689], [1.434, 1.572, 20.721], [6.676, 2.91, 22.684], [8.493, 9.219, 21.102], [2.398, 3.9, 14.003], [6.947, 6.897, 16.399], [8.656, 0.299, 16.752], [5.235, 7.141, 12.983], [2.89, 0.634, 14.744], [2.772, 8.13, 16.056], [5.056, 1.934, 17.656], [2.598, 8.766, 18.75], [8.321, 4.124, 14.848], [6.843, 9.365, 19.11], [7.892, 0.484, 14.468], [1.224, 0.273, 17.213], [1.425, 2.293, 15.696], [8.62, 2.436, 17.496], [10.189, 9.394, 16.821], [6.981, 2.799, 15.997], [2.271, 9.118, 14.197], [8.461, 1.482, 21.048], [10.106, 9.171, 19.014], [3.066, 5.618, 15.566]]}, "structure_after_r2SCAN": {"cell_angstrom": [10.5, 10.5, 30.0], "elements": "O O Si O Si Si Si O O O O Si O O O O O O O Si O Si O Si O Si Si O O Si O Si O O O O O Si O O Si O Si Si O O Si O O O O Si Si O O O Si O Si O O O O O O O O Si O Si Si O Hf O O Hf O Hf O O Hf O Hf O O O O O Hf Hf O O Hf O O O O Hf O O Hf O O O O O O O Hf Hf O O O O Hf O Hf O Hf Hf O O Hf Hf Hf O O Hf O O Hf O Hf O O O O Hf O Hf O O O O O Pm O O O O O O Lu O Pm O Pm Lu Lu O Lu O O Pm", "tags": "01110001101101101001010101101101101111000100010111111011000110001001110122111111122221211221121121211211112212212122222112221121222221112211212111111111111111111111", "positions_angstrom": [[1.367, 3.552, 9.337], [0.676, 4.979, 11.641], [6.976, 4.714, 9.868], [4.779, 4.684, 13.239], [2.68, 0.043, 7.542], [1.785, 3.06, 7.841], [7.221, 2.867, 6.226], [4.109, 9.451, 13.09], [8.928, 9.378, 11.28], [1.906, 1.447, 7.774], [6.29, 9.011, 11.514], [4.91, 8.491, 12.155], [5.672, 4.278, 8.929], [9.01, 7.563, 15.909], [7.042, 5.635, 14.002], [3.459, 10.0, 8.888], [4.243, 2.132, 12.622], [0.466, 3.497, 6.916], [2.461, 7.602, 8.868], [3.776, 8.302, 17.006], [6.526, 1.433, 5.825], [9.306, 7.836, 14.32], [8.234, 2.994, 7.578], [7.45, 9.9, 10.877], [9.153, 5.465, 6.848], [5.974, 5.694, 12.785], [8.167, 2.289, 11.488], [6.089, 9.77, 7.059], [7.256, 0.911, 11.454], [4.402, 1.304, 14.046], [8.081, 5.749, 9.167], [10.504, 9.104, 11.134], [1.487, 2.361, 11.67], [5.876, 3.805, 6.439], [10.374, 6.308, 18.534], [0.366, 7.614, 11.6], [6.463, 5.442, 11.254], [1.614, 3.805, 10.928], [10.291, 7.312, 8.161], [7.688, 7.738, 7.636], [4.943, 3.433, 7.75], [0.879, 10.219, 11.962], [8.811, 6.591, 7.969], [9.366, 3.856, 6.696], [3.839, 0.305, 6.394], [3.831, 8.165, 10.972], [5.399, 0.698, 6.791], [3.161, 4.174, 11.262], [1.863, 4.69, 16.699], [8.113, 2.832, 12.997], [0.141, 8.789, 14.395], [0.672, 6.349, 12.576], [5.622, 2.986, 16.147], [5.242, 8.067, 8.849], [7.731, 3.364, 10.372], [1.967, 6.706, 13.448], [3.756, 8.474, 9.42], [8.5, 3.417, 5.306], [6.584, 8.789, 8.226], [10.227, 1.164, 18.644], [9.8, 6.348, 13.59], [1.533, 9.385, 7.246], [3.312, 3.668, 7.539], [7.314, 9.8, 9.275], [5.795, 0.581, 14.268], [0.505, 9.265, 9.638], [5.182, 1.82, 7.981], [0.394, 1.304, 12.207], [9.646, 1.664, 11.213], [3.626, 3.628, 12.739], [1.046, 8.33, 8.424], [0.092, 1.331, 13.763], [8.631, 9.425, 22.747], [5.133, 0.361, 24.274], [5.351, 4.567, 16.553], [1.422, 4.944, 18.654], [1.608, 9.15, 20.568], [5.207, 5.023, 18.68], [8.328, 5.036, 16.673], [5.074, 9.108, 20.548], [1.608, 0.001, 18.812], [10.378, 5.293, 22.465], [1.626, 4.174, 22.751], [3.381, 0.037, 22.462], [3.379, 5.284, 22.456], [4.421, 6.787, 17.17], [10.381, 0.042, 22.454], [5.211, 3.925, 20.568], [10.366, 2.535, 20.222], [6.88, 6.76, 23.847], [1.628, 0.359, 24.275], [4.93, 6.613, 19.97], [5.415, 0.32, 18.399], [1.626, 2.801, 24.225], [8.59, 6.703, 20.264], [8.667, 3.968, 20.589], [5.125, 2.803, 24.229], [8.609, 5.262, 18.777], [3.378, 2.759, 22.269], [4.929, 9.42, 16.967], [6.95, 2.577, 20.222], [8.627, 5.613, 24.281], [8.066, 8.722, 13.834], [10.187, 3.738, 18.515], [1.852, 6.572, 19.958], [3.418, 0.85, 18.744], [10.379, 8.016, 22.268], [6.879, 8.014, 22.264], [6.776, 7.822, 20.081], [10.38, 6.763, 23.853], [5.13, 5.611, 24.27], [6.966, 3.884, 18.659], [10.381, 2.766, 22.267], [9.965, 3.028, 15.623], [3.38, 6.758, 23.844], [3.38, 8.01, 22.26], [10.381, 1.509, 23.849], [6.881, 0.042, 22.457], [6.88, 1.507, 23.852], [3.468, 2.464, 20.127], [6.886, 6.461, 18.446], [8.631, 0.36, 24.275], [1.63, 9.424, 22.746], [3.38, 1.508, 23.853], [10.437, 7.669, 20.098], [1.479, 3.931, 20.528], [8.629, 8.055, 24.22], [3.373, 7.888, 20.207], [5.129, 8.052, 24.218], [8.632, 2.801, 24.222], [5.129, 4.17, 22.75], [6.88, 5.289, 22.459], [8.63, 4.176, 22.752], [3.4, 4.019, 18.772], [4.452, 2.642, 15.077], [7.308, 1.294, 18.572], [1.632, 8.053, 24.219], [5.131, 9.424, 22.746], [5.275, 1.41, 20.228], [8.666, -0.079, 19.202], [1.632, 5.612, 24.276], [1.629, 1.443, 20.306], [6.875, 2.762, 22.272], [8.684, 9.103, 20.684], [2.453, 3.827, 13.853], [6.869, 6.715, 16.16], [8.744, 0.329, 16.409], [5.252, 7.13, 12.966], [2.937, 0.704, 14.448], [2.851, 8.108, 15.688], [5.27, 1.983, 17.344], [2.866, 8.67, 18.342], [8.656, 4.271, 14.578], [6.994, 9.269, 18.716], [7.947, 0.6, 14.246], [1.368, 0.209, 16.801], [1.558, 2.305, 15.444], [8.736, 2.448, 17.16], [10.236, 9.402, 16.454], [7.161, 2.768, 15.62], [2.243, 9.222, 13.944], [8.655, 1.36, 20.658], [10.293, 9.073, 18.607], [3.168, 5.672, 15.212]]}, "notes_on_the_results": {"known_limit": "Where our DFT code holds a lanthanide's 4f shell in the core, it uses pslibrary's PAW files with an added f projector. That projector was set by agreement with VASP, so a repeat in VASP isn't wholly independent. "}, "run_times": ["melt and quench of 2 cells with the learned potential PET-MAD, 64 runs (164 atoms): 2,799 to 5,466 s each on 4 vCPUs (AMD EPYC, Intel Xeon).", "r²SCAN relaxation in our DFT code, 128 runs (164 atoms): 192 to 1,588 s each on 16 vCPUs (AMD EPYC, Intel Xeon).", "HSE06 single point in our DFT code, 4 runs (164 atoms): 889 to 1,066 s each on 16 vCPUs (Intel Xeon)."]}